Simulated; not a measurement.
{"formula": "TlSb4F13", "space_group": "I-4", "property": "band gap", "method": {"name": "HSE06, without phonons or spin–orbit coupling, but for the values that name the coupling", "program": "dft"}, "notes": ["The change that spin–orbit coupling makes to the gap is from HSE06 made self-consistent with it.", "In our tests on five halides of Tl or Pb, HSE06's gap with the coupling was 0.4 to 1.0 eV narrower than the measured one.", "Coordinates of k are in the reciprocal axes of the conventional cell."], "structure": {"cell": {"a": 9.559, "c": 6.564}, "sites": [["Tl", "2a", 0, 0, 0], ["Sb", "8g", 0.0218, 0.3003, 0.4958], ["F", "2c", 0, 0.5, 0.25], ["F", "8g", 0.0736, 0.8489, 0.6542], ["F", "8g", 0.0813, 0.3676, 0.904], ["F", "8g", 0.0993, 0.7653, 0.2774]], "relaxed_in": "r²SCAN", "starting_structure": "a measured one from the Crystallography Open Database"}, "values": {"band_gap_eV": 6.03, "gap_type": "indirect", "valence_top_at": "Γ", "conduction_bottom_at": "zone-boundary point k = (1, 0, 0)", "least_direct_gap_eV": 6.3, "least_direct_gap_at": "zone-boundary point k = (1, 0, 0)", "band_gap_with_spin_orbit_eV": 5.95, "least_direct_gap_with_spin_orbit_eV": 6.22}, "ground_state": {"method": "r²SCAN", "program": "dft", "energy_above_hull_meV_per_atom": 0, "band_gap_eV": 5.2, "band_gap_with_spin_orbit_eV": 5.11, "magnetic_order": "none"}, "notes_on_the_results": {"on_the_method": {"known_error": "In our tests on 19 halides to which it gave over 6 eV, HSE06 was 2 eV narrower than the measured gap on average."}}, "run_times": {"this_property": ["HSE06 single point with band energies, 2 runs (18 atoms, 3×3×3 k-mesh): 25 s (bands at 1 k-point) and 40 s (bands at 6 k-points) on 16 vCPUs (AMD EPYC).", "HSE06+SOC single point with band energies (18 atoms, 3×3×3 k-mesh, bands at 1 k-point): 2.4 min on 32 vCPUs (AMD EPYC).", "Together these used 93 vCPU-minutes."]}}